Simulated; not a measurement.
{"formula": "Ca3HgI8", "space_group": "R-3m", "property": "electric field gradients and quadrupole couplings", "method": {"name": "r²SCAN+rVV10", "program": "dft", "known_error": "These runs use's own PAW data, which differ from the ground state's."}, "notes": ["The gradients are for atoms at rest. Vzz is the tensor's principal value of largest size. A coupling is the size of eQVzz/h, for the isotope's tabulated quadrupole moment Q (Stone, IAEA, INDC(NDS)-0833, 2021). A site's number counts its element's sites in the structure's order.", "Spin–orbit coupling is left out, which can move the gradients at and beside Hg and I. In our tests it moved some heavy elements' by next to nothing, and Bi's in Bi₂Se₃ by over half.", "We haven't compared a gradient at Hg with measurement, so the known error doesn't cover it.", "The remaining notes are on the crystal's structure and ground state.", "The gap of a halide in r²SCAN+rVV10 is typically 25 to 35% too narrow, by our tests.", "With spin–orbit coupling a gap in r²SCAN+rVV10 is usually too narrow, so it needn't be nearer the real one than the gap without."], "structure": {"cell": {"a": 8.833, "c": 20.997}, "sites": [["Ca", "9d", 0.5, 0, 0.5], ["Hg", "3b", 0, 0, 0.5], ["I", "6c", 0, 0, 0.2516], ["I", "18h", 0.1629, 0.8371, 0.5844]], "relaxed_in": "r²SCAN+rVV10", "starting_structure": "a calculated one from the Alexandria database"}, "values": {"sites": {"Ca": {"Vzz_1e21_V_per_m2": 0.27, "asymmetry": 0.32, "isotope": "43Ca", "quadrupole_coupling_size_MHz": 0.268, "highest_NQR_line_MHz": 0.057}, "Hg": {"Vzz_1e21_V_per_m2": -0.194, "asymmetry": 0.4, "Vzz_axis": "at 29° to its shortest bond (to I)", "isotope": "201Hg", "quadrupole_coupling_size_MHz": 1.82, "highest_NQR_line_MHz": 0.933}, "I1": {"Vzz_1e21_V_per_m2": -0.49, "asymmetry": 0.04, "isotope": "127I", "quadrupole_coupling_size_MHz": 8.18, "highest_NQR_line_MHz": 2.45}, "I2": {"Vzz_1e21_V_per_m2": 19.6, "asymmetry": 0.03, "isotope": "127I", "quadrupole_coupling_size_MHz": 326, "highest_NQR_line_MHz": 97.9}}}, "ground_state": {"method": "r²SCAN+rVV10", "program": "dft", "energy_above_hull_meV_per_atom": 23, "magnetic_order": "none"}, "notes_on_the_results": {"notes": ["The remaining notes are on the crystal's structure and ground state.", "The crystal's relaxation began in space group C2/m with 12 atoms in the primitive cell, and ended within 0.03 Å of the higher symmetry of space group R-3m."]}, "run_times": {"this_property": ["r²SCAN+rVV10 single point with electric field gradients (12 atoms, 96 k-points): 23 s on 4 vCPUs (Intel Xeon)."]}}